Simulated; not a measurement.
{"formula": "Ti4CoNi", "space_group": "P4/mcc", "property": "magnetic ground state among collinear orders", "method": {"name": "r²SCAN", "program": "dft", "known_error": "On metals of V to Ni other than oxides and halides in our tests, it told rightly whether a magnet has a net moment or is an antiferromagnet in 82 of 96, made strong magnets' net moments 14% too large on average, and gave moments to 13 of 22 that have no magnetic order. Its competing phases and elements may have used any of our builds. Put on one zero, their energies agreed within 0.13 meV per atom in nine of ten, but about one magnetic run in fifty ended in another state."}, "notes": ["The moments are spins alone, and a site's is that within a sphere whose radius is about 0.4 of its atom's shortest bond.", "r²SCAN puts the magnetic metals Cr, Fe and Co too low in energy beside many of their compounds, so one that has been made can seem unstable, most of all where that element is among its competing phases.", "Plain r²SCAN's moments in the antiferromagnetic metals that we tested were about right where the measured ones are large, but 1 to 2 μB too high where those are about 2 μB or less. Plain r²SCAN also gives moments, small or large, to many metals that have no magnetic order."], "caution": "Some of these results are doubtful; see the notes after them.", "structure": {"cell": {"a": 5.912, "c": 5.05}, "sites": [["Ti", "8m", 0.1621, 0.328, 0], ["Co", "2a", 0, 0, 0.25], ["Ni", "2c", 0.5, 0.5, 0.25]], "relaxed_in": "r²SCAN", "starting_structure": "a calculated one from the Alexandria database"}, "values": {"magnetic_order": "antiferromagnetic", "kind_of_order_is_decided_in_this_method": false, "net_moment_μB_per_formula_unit": 0.0, "site_moments_μB": {"Co": [0.26, -0.26]}, "list_of_orders": [{"order": "the ground state's order (spins opposed in all of the Co–Co pairs at 2.52 Å)", "energy_meV_per_magnetic_atom": -1.8}, {"order": "no moments", "energy_meV_per_magnetic_atom": 0}]}, "ground_state": {"method": "r²SCAN", "program": "dft", "energy_above_hull_meV_per_atom": 66}, "notes_on_the_results": {"notes": ["By their coarse meshes of k-points, the list's energies can be several meV off.", "Another structure of this formula, one from OQMD in space group P4/mmm, lies 57 meV per atom below the crystal.", "The magnetic order is undecided, since the lowest states are too close to rank with confidence. The values are for one of them. Spins are opposed in all of the Co–Co pairs at 2.52 Å. The spins form alternating (112) layers, 2.2 Å apart. DFT often gives a metal weak moments that the real one lacks, so this one's may not be real.", "This is the lowest state found from ten collinear starts. The list's distances and energies, per Co, are from rougher runs with fewer k-points, on the structure relaxed from parallel spins. With the full k-points, and relaxed only where that promised a gain, this state lies 1.9 meV per Co below the state without moments. Relaxing this order promised next to no gain, so its structure is the one to which the parallel start relaxed."]}}